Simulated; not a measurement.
{"formula": "GaNbO4", "space_group": "I-4", "property": "Seebeck coefficient against doping and temperature", "of": {"carriers": "electrons"}, "method": {"name": "Boltzmann equation at a constant relaxation time, on r²SCAN's bands with spin–orbit coupling and without rVV10", "program": "The DFT code and BoltzTraP2 26.3.1", "known_error": "In our only tests with gaps over 1 eV in r²SCAN, on three oxides and TiCoSb, whose gaps reach 2.2 eV, it fell short of all 14 measured coefficients, typically by a third."}, "notes": ["BoltzTraP2 interpolated the bands from 97 k-points that symmetry leaves distinct, and misses further points near the edges by about 2 meV.", "Each mass is that of one parabolic band with as many electrons and the same conductivity or Seebeck coefficient.", "The values without an axis are for grains of all orientations side by side.", "While one sign of carrier conducts, the coefficient depends on how the relaxation time changes with energy, and not on its length. The second set of values has scattering in proportion to the density of states, which in doped crystals missed measurements by more, nearly always falling short, and sometimes had the wrong sign.", "Doping only moves the Fermi level in the static crystal's bands, which is crude at 10²¹ per cm³. Phonon drag and polarons are left out, and whether the crystal can be so doped or so heated isn't calculated.", "The remaining notes are on the crystal's structure and ground state.", "In a wide-gap oxide of Ti, V, Nb, Ta, Mo or W, the gap in r²SCAN+rVV10 is typically 0 to 15% below the measured edge of absorption, by our tests."], "caution": "Some of these results are doubtful; see the notes after them.", "values": {"net_doping_per_cm3": [1e+18, 1e+19, 1e+20, 1e+21], "seebeck_coefficient_microvolt_per_K": {"300 K": [-620, -423, -234, -100], "600 K": [-739, -541, -346, -169], "900 K": [-800, -601, -404, -214]}, "seebeck_coefficient_with_scattering_by_density_of_states_microvolt_per_K": {"300 K": [-548, -351, -162, -20], "600 K": [-651, -453, -258, -81], "900 K": [-723, -524, -328, -143]}, "seebeck_coefficient_by_axis_microvolt_per_K": {"a": {"300 K": [-627, -429, -240, -107], "600 K": [-749, -551, -355, -178], "900 K": [-809, -611, -414, -223]}, "c": {"300 K": [-613, -416, -227, -91], "600 K": [-728, -530, -334, -158], "900 K": [-787, -589, -391, -201]}}, "conductivity_over_relaxation_time_1e18_per_ohm_m_s": {"300 K": [0.0097, 0.097, 0.93, 7.1], "600 K": [0.0065, 0.065, 0.64, 5.3], "900 K": [0.0045, 0.045, 0.45, 4.0]}, "conductivity_over_relaxation_time_by_axis_1e18_per_ohm_m_s": {"a": {"300 K": [0.0074, 0.074, 0.72, 5.9], "600 K": [0.0053, 0.053, 0.52, 4.5], "900 K": [0.0039, 0.039, 0.38, 3.5]}, "c": {"300 K": [0.014, 0.14, 1.4, 9.6], "600 K": [0.0089, 0.089, 0.86, 6.9], "900 K": [0.0058, 0.058, 0.57, 5.0]}}, "fermi_level_above_the_conduction_band_bottom_eV": {"300 K": [-0.12, -0.06, 0.0, 0.1], "600 K": [-0.32, -0.2, -0.08, 0.06], "900 K": [-0.55, -0.37, -0.19, 0.0]}, "conductivity_mass_in_electron_masses": {"300 K": [2.9, 2.9, 3.0, 3.9], "600 K": [4.3, 4.3, 4.4, 5.3], "900 K": [6.2, 6.2, 6.3, 7.1]}, "seebeck_mass_in_electron_masses": {"300 K": [2.7, 2.7, 2.8, 3.6], "600 K": [3.4, 3.4, 3.4, 3.7], "900 K": [3.6, 3.6, 3.6, 3.6]}, "highest_power_factor_over_relaxation_time_1e10_W_per_m_K2_s": {"300 K": 7.1, "600 K": 15, "900 K": 18}, "doping_at_that_power_factor_per_cm3": {"300 K": 1e+21, "600 K": 1e+21, "900 K": 1e+21}, "seebeck_coefficient_at_that_power_factor_microvolt_per_K": {"300 K": -100, "600 K": -169, "900 K": -214}, "gap_of_these_bands_eV": 5.55}, "structure": {"cell": {"a": 5.783, "c": 8.394}, "sites": [["Ga", "2a", 0, 0, 0], ["Nb", "2c", 0, 0.5, 0.25], ["O", "8g", 0.0657, 0.2484, 0.1245]], "relaxed_in": "r²SCAN+rVV10", "starting_structure": "a calculated one from the Alexandria database"}, "ground_state": {"method": "r²SCAN+rVV10", "program": "dft", "energy_above_hull_meV_per_atom": 209, "magnetic_order": "none"}, "notes_on_the_results": {"notes": ["The bands have a gap of 5.55 eV, against a gap of 5.55 eV without spin–orbit coupling.", "Within 0.3 eV of their bottom, the conduction bands have minima at the zone-boundary point k = (0, 0, 1) (one valley), at Γ (one valley, 0.10 eV higher) and at the zone-boundary point k = (0, 0, 1) (one valley, 0.23 eV higher). Here k is in the reciprocal axes of the conventional cell. Valleys with a barrier of under 15 meV between them count as one.", "The highest power factor is sought among the dopings of 10¹⁷ to 10²¹ per cm³ that give the coefficient the carriers' own sign, and leave the Fermi level within 0.5 eV of the gap. At 300, 600 and 900 K it is still rising at one of those limits.", "The remaining notes are on the crystal's structure and ground state.", "The crystal lies 209 meV per atom above another structure of this formula, one built by analogy with a form of InNbO₄, in space group P2/c.", "Another structure of this formula, one from the Materials Project in space group C2/m, lies 188 meV per atom below the crystal."]}, "run_times": {"this_property": ["r²SCAN single point, 2 runs (6 atoms): 5 s (4×4×4 k-mesh) and 10 s (300 k-points) on 4 vCPUs (AMD EPYC).", "r²SCAN single point with band energies, 3 runs (6 atoms, 4×4×4 k-mesh): from 6 s (bands at 6 k-points) to 11 s (bands at 75 k-points) on 4 vCPUs (AMD EPYC), summing to 24 s.", "r²SCAN+SOC single point with band energies, 2 runs (6 atoms, 4×4×4 k-mesh): 12 s (bands at 85 k-points) and 17 s (bands at 48 k-points) on 16 vCPUs (Intel Xeon).", "BoltzTraP2, band interpolation and Boltzmann transport (6 atoms, 18 bands, 97 irreducible k-points): 8 s on 4 vCPUs (AMD EPYC).", "BoltzTraP2, band interpolation and search for valleys (6 atoms, 18 bands, 97 irreducible k-points): 3 s on 4 vCPUs (AMD EPYC).", "Together these used 11 vCPU-minutes."]}}